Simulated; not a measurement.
{"title": "CHF₃ breaking the Si–O back bond of (*O)₂SiF₂, on α-cristobalite SiO₂(101) with 4.9 F per nm² (after 1 HF)", "sort": "cleavage of a back bond", "process": "chemical etching, by neutral molecules or atoms in a vacuum, with no ions, light or solvent", "equation": "(*O)₂SiF₂ + CHF₃(g) → (*O)SiF₃ + *OCHF₂", "notation": "A star marks an atom that is bound to the rest of the solid, a dot a dangling bond, and (g) one molecule or atom in the gas.", "surface": "α-cristobalite SiO₂(101) with 4.9 F per nm². The surface had already been through (*O)₃SiF + HF(g) → (*O)₂SiF₂ + *OH. Each earlier step gave the lowest such product that a search found, whatever its barrier.", "molecules": ["CHF₃, trifluoromethane"], "series": [{"series": "A molecule breaks one of a surface atom's bonds (the proton's relay: none; the surface: α-cristobalite SiO₂(101) with 4.9 F per nm²; the site: 1; the bond: to *O (a back bond); the atom's end groups: F₂; the atom's bonds to the solid: 2; the earlier steps: 1 × HF)", "what_changes": "the etchant", "here": "CHF₃"}, {"series": "A molecule breaks one of a surface atom's bonds (the etchant: CHF₃; the proton's relay: none; the atom's end groups: F₂; the atom's bonds to the solid: 2; the earlier steps: 1 × HF; the kind of bond: one to the solid)", "what_changes": "the surface and its site", "here": "α-cristobalite SiO₂(101) with 4.9 F per nm²; site 1; (*O)₂SiF₂; bond to *O (a back bond)"}, {"series": "A molecule breaks one of a surface atom's bonds (the etchant: CHF₃; the proton's relay: none; the surface: α-cristobalite SiO₂(101) with 4.9 F per nm²; the site: 1; the atom's end groups at first: F; the kind of bond: one to the solid; the earlier steps' gas: HF)", "what_changes": "the number of earlier steps on that atom", "here": "1, (*O)₂SiF₂, bond to *O (a back bond)"}], "method": {"slab": "The slab was cut from the bulk crystal, with two sheets of tetrahedra. Its lowest layers are held at the bulk's places, and their cut bonds are capped with H. Its top was annealed with the learned potential PET-MAD-S 1.6, and r²SCAN+rVV10 then chose among several forms. For this record DFT relaxed all but the 40 held atoms of the slab's 106 (Si₃₂H₉O₅₆F₉), in a periodic cell of 12.86 by 12.86 Å at 99° (1.63 nm²) that is 25 Å high. The cell's sides and the held atoms' places were set beforehand, with our DFT code, another plane-wave PAW code.", "dft": "Plane-wave PAW DFT in VASP 6.6.1, with a cutoff of 500 eV, the Γ point alone, Gaussian smearing of 0.01 eV and a dipole correction. Each gas is one molecule in a box, at the same cutoff. The PAW datasets are VASP's C_GW_new, F_GW_new, H_GW, O_GW_new and Si, whose projectors are applied in real space on slabs. Structures were converged on r²SCAN+rVV10's own forces, to 0.03 eV/Å unless a doubt says otherwise, by our optimiser, in which a learned potential only chooses the next point. Each energy is then a single point from a fresh start, with its total moment held at a whole number. Where a closed shell on a slab had orbitals that polarise easily, or a narrow gap, a start with opposed moments was tried too, and a triplet if that won, if the gap was narrow or, in r²SCAN+rVV10, if one atom had filled and empty levels close together. A molecule with a small gap was tried at other total moments. Other methods began from r²SCAN+rVV10's moments, and on a slab kept an open shell's total. The lowest state is given, and that search can miss a lower one. The values in HSE06-D3(BJ), rev-vdW-DF2 and RPBE are such single points on r²SCAN+rVV10's structures, and not those methods' own minima or saddles. RPBE has no dispersion term, so can put a state that dispersion binds, as it does a large adsorbed molecule, far too high. The values on a finer k-mesh are single points on the same structures. Short launches in RPBE start each run, seed its spins, and print the charges of r²SCAN+rVV10's orbitals, which they then hold still. Their energies and forces, of which VASP can warn, aren't used. HSE06's exact exchange is on VASP's coarser grid (PRECFOCK = Fast), which by an estimate puts about 1% of such cases off by 0.02 to 0.05 eV, or over 10% of a small value.", "search": "Paths were searched with the potential PET-MAD (PET-MAD-S 1.6, learned from r²SCAN without spin), with D3(BJ) added. From 2 choices of reacting atoms it relaxed 112 poses with the bonds half made, tried to climb from 16 of them to saddles, and drove the bonds from 10 other starts, and found 10 paths, repeats included. 3 of the lowest paths were then tried in DFT. The record gives one that runs downhill from the gas if there is one, and otherwise the lowest, preferring those without side reactions. Each saddle has a negative curvature in DFT, and was followed down on both sides. A lower path, or another reaction altogether, may exist. Any barrier between the gas and the path's start wasn't searched for in DFT. Beside those counts, a second search from 33 new starts, with another learned potential, offered DFT no further path. The lowest product was also sought by a second search, from new starts.", "clusters": "A value “on a cluster” is the slab's in HSE06-D3(BJ), plus the named method's less HSE06-D3(BJ)'s on CH5F5O2Si2, which is cut from each structure around the reacting atoms, with H on its 4 cut bonds. A gas is its own cluster. Those runs are PySCF's, all-electron and scalar-relativistic (X2C), with density fitting and no counterpoise correction. The functionals are in x2c-TZVPPall with added diffuse functions, and the VV10 and rVV10 terms are evaluated on densities that were converged without them. CCSD(T) is on restricted Hartree–Fock orbitals in x2c-TZVPPall, with a frozen core, and without the empty natural orbitals that MP2 and HSE06 hardly fill. MP2 adds those orbitals and the step to x2c-QZVPPall with diffuse functions, without extrapolating. Whatever the cluster leaves out, such as most of a molecule's binding by dispersion, stays the hybrid's. As a test of the cut, the change from r²SCAN+rVV10 to HSE06-D3(BJ) in the barrier differs by 0.02 eV between cluster and slab, or 1% of that value. In six steps of deposition, ωB97M-V's values on a cluster lay a mean 0.07 eV (6%) from its values on the whole slab in our DFT code, mostly binding more, and 0.19 eV (25%) for one adsorption.", "zero_point_terms": "They are harmonic, from the vibrations of 11 atoms at and around the reacting bonds, with all the others held. DFT's are from central differences of 0.03 Å, which soften the turning of an X–H, so that a free H₂'s or HF's reads up to about 200i cm⁻¹. "}, "known_errors": ["Where 17 saddles from the same search were set against experiments, mostly for small molecules on silicon and metals, r²SCAN+rVV10's energy from the gas was off by 0.38 eV on average (70% of their mean size), and too low in 16. Against seven measured activation energies of eliminations from silanes, halodisilanes and germanes in the gas, r²SCAN+rVV10 with zero-point terms was off by 0.18 eV on average (8%), and missed our mark on the changes between like reactions (0.28 eV off, or about 100% of their mean size). On those molecules ωB97M-V (7%) and CCSD(T) (5%) met our marks. The highest step of one atom's removal didn't predict the measured activation energies of eight whole etches of Si and SiO₂, and missed our mark. Three of those, all by halogens or their atoms, had a stage for which no path to a stable product was found, and the other five were off by 0.8 eV on average (about 80%). These checks, and any counts of repeated searches, are from calculations in our DFT code, another code. The quickest 26 of 28 steps that were searched afresh in both codes had the same sort of outcome, though in one a search found only a part of the path. Their r²SCAN+rVV10 barriers and other energies differed by a mean 0.018 eV (under 2%), and by at most 0.05 eV but for two reaction energies (0.13 and 0.28 eV), whose searches probably found different products. The other 2 weren't compared.", "In a random 44 steps with a whole barrier, a harder search from another seed moved that by a mean 0.04 eV (3%), and lowered no highest saddle by over 0.05 eV, but in two it found only a barrier 0.3 or 0.5 eV (5 or 48%) higher. Of eight with a partial or stray path, it lowered one by 1.05 eV (75% of those barriers' mean). Of 11 with no barrier, it gave a saddle in one. ", "Energies are electronic ones, extrapolated to no smearing, with no zero-point, thermal or entropy terms and no spin–orbit coupling. They hold for this slab and coverage, and the slab's size wasn't varied for this case.", "A surface that earlier steps prepared may not be in its lowest form. "], "reacting_bonds": {"mechanism_searched": "The reacting Si atom gains F, and the O atom from which it parts gains CHF₂.", "site_and_mechanism": "directly", "bonds_to_form": ["Si81–F109", "O85–C107"], "bonds_to_break": ["F109–C107", "Si81–O85"]}, "outcome": "One saddle was found on the path.", "values": [{"quantity": "barrier", "definition": "The energy of the saddle less that of the path's start.", "eV": {"r²SCAN+rVV10": 2.66, "CCSD(T) on a cluster": 2.99, "HSE06-D3(BJ)": 2.92, "rev-vdW-DF2": 2.56, "RPBE": 2.97, "ωB97M-V on a cluster": 2.84, "r²SCAN+rVV10 on a finer k-mesh": 2.66}, "agreement": "The slab's 3 methods with dispersion span 0.36 eV, or 14% of r²SCAN+rVV10's value.", "zero_point_term_to_add_eV": {"r²SCAN+rVV10": -0.04}}, {"quantity": "saddle's energy from the gas", "definition": "The energy of the saddle less that of the reactants apart. It's negative where the saddle lies below the gas's level.", "eV": {"r²SCAN+rVV10": 2.37, "CCSD(T) on a cluster": 2.8, "HSE06-D3(BJ)": 2.75, "rev-vdW-DF2": 2.36, "RPBE": 3.14, "ωB97M-V on a cluster": 2.63, "r²SCAN+rVV10 on a finer k-mesh": 2.37}, "agreement": "The slab's 3 methods with dispersion agree on the sign, and span 0.39 eV, or 16% of r²SCAN+rVV10's value. RPBE, without dispersion, has the same sign as r²SCAN+rVV10.", "zero_point_term_to_add_eV": {"r²SCAN+rVV10": -0.02}}, {"quantity": "reverse barrier", "definition": "The energy of the saddle less that of the path's end.", "eV": {"r²SCAN+rVV10": 2.35, "CCSD(T) on a cluster": 2.61, "HSE06-D3(BJ)": 2.49, "rev-vdW-DF2": 2.2, "RPBE": 2.26, "ωB97M-V on a cluster": 2.43, "r²SCAN+rVV10 on a finer k-mesh": 2.35}, "agreement": "The slab's 3 methods with dispersion span 0.29 eV, or 12% of r²SCAN+rVV10's value.", "zero_point_term_to_add_eV": {"r²SCAN+rVV10": -0.06}}, {"quantity": "largest rise", "definition": "Each method's own largest rise from one state to a later one, between the reactants and the products, among the states that it calculated. In r²SCAN+rVV10 it's from the path's start to the saddle.", "eV": {"r²SCAN+rVV10": 2.66, "CCSD(T) on a cluster": 2.99, "HSE06-D3(BJ)": 2.92, "rev-vdW-DF2": 2.56, "RPBE": 3.14, "ωB97M-V on a cluster": 2.84, "r²SCAN+rVV10 on a finer k-mesh": 2.66}, "agreement": "The slab's 3 methods with dispersion span 0.36 eV, or 14% of r²SCAN+rVV10's value.", "zero_point_term_to_add_eV": {"r²SCAN+rVV10": -0.04}}, {"quantity": "adsorption energy", "definition": "The energy of the path's start less that of the reactants apart. It's negative where the gas binds, before it reacts. Only places near the reacting sites were searched.", "eV": {"r²SCAN+rVV10": -0.29, "CCSD(T) on a cluster": -0.19, "HSE06-D3(BJ)": -0.18, "rev-vdW-DF2": -0.21, "RPBE": 0.17, "ωB97M-V on a cluster": -0.2, "r²SCAN+rVV10 on a finer k-mesh": -0.29}, "agreement": "The slab's 3 methods with dispersion agree on the sign, and span 0.11 eV, or 38% of r²SCAN+rVV10's value. RPBE, without dispersion, has the opposite sign to r²SCAN+rVV10.", "zero_point_term_to_add_eV": {"r²SCAN+rVV10": 0.02}}, {"quantity": "reaction energy", "definition": "The energy of the path's end less that of the reactants apart. It's negative where the step releases energy. The product is the minimum in which this path ends, and may not be the lowest.", "eV": {"r²SCAN+rVV10": 0.02, "CCSD(T) on a cluster": 0.18, "HSE06-D3(BJ)": 0.25, "rev-vdW-DF2": 0.15, "RPBE": 0.88, "ωB97M-V on a cluster": 0.2, "r²SCAN+rVV10 on a finer k-mesh": 0.02}, "agreement": "The slab's 3 methods with dispersion agree on the sign, and span 0.23 eV.", "zero_point_term_to_add_eV": {"r²SCAN+rVV10": 0.04}}, {"quantity": "reaction energy to the lowest product found", "definition": "The same equation's energy, to the lowest product of a separate search over sites and conformers, which a learned potential proposed and DFT relaxed. No path to that product was calculated. This case's series take this value. Its route or site: directly. In it O78 is bonded to C107 and Si54; Si81 is bonded to F101, F109, F105 and O85; C107 is bonded to H108, F110, F111 and O78; F109 is bonded to Si81.", "eV": {"r²SCAN+rVV10": -0.26, "HSE06-D3(BJ)": 0.0, "rev-vdW-DF2": -0.11, "RPBE": 0.65, "r²SCAN+rVV10 on a finer k-mesh": -0.26}, "agreement": "The slab's 3 methods with dispersion span 0.26 eV, or 100% of r²SCAN+rVV10's value. RPBE, without dispersion, has the opposite sign to r²SCAN+rVV10."}], "rate_constants": {"about": "log₁₀ of rates in s⁻¹ over one saddle at one site, by harmonic transition-state theory. Each takes its method's energies, and r²SCAN+rVV10's quantum vibrations of the atoms that the zero-point terms cover, with those under 50 cm⁻¹ raised to that. The spread is that of the methods with dispersion. It isn't the whole error, since tunnelling, other paths, anharmonic motion and the other atoms' entropy are left out. None is given where a barrier is too low for the theory, or from a molecule that the method binds by under 3kT. They haven't been checked against measurements, and aren't rates of growth or etching.", "tables": [{"of": "From the gas over the saddle. It's for a free site and an ideal gas at 1 Torr, and holds while adsorbed molecules mostly desorb again. None is given where they would mostly fill the site.", "rates": [{"celsius": 25, "log10_per_second": {"r²SCAN+rVV10": -39.2, "CCSD(T) on a cluster": -46.4, "HSE06-D3(BJ)": -45.5, "rev-vdW-DF2": -38.9, "RPBE": -52.2, "ωB97M-V on a cluster": -43.6}, "spread_in_decades": 7.5}, {"celsius": 250, "log10_per_second": {"r²SCAN+rVV10": -21.8, "CCSD(T) on a cluster": -25.9, "HSE06-D3(BJ)": -25.4, "rev-vdW-DF2": -21.6, "RPBE": -29.2, "ωB97M-V on a cluster": -24.3}, "spread_in_decades": 4.3}, {"celsius": 600, "log10_per_second": {"r²SCAN+rVV10": -12.3, "CCSD(T) on a cluster": -14.7, "HSE06-D3(BJ)": -14.4, "rev-vdW-DF2": -12.2, "RPBE": -16.7, "ωB97M-V on a cluster": -13.8}, "spread_in_decades": 2.5}]}, {"of": "From the path's start over the saddle. The molecule can desorb instead, so this doesn't rank gases by how readily they react.", "rates": [{"celsius": 25, "log10_per_second": {"r²SCAN+rVV10": -32.8, "CCSD(T) on a cluster": -38.4, "HSE06-D3(BJ)": -37.3, "rev-vdW-DF2": -31.2, "RPBE": null, "ωB97M-V on a cluster": -35.8}, "spread_in_decades": 7.2}, {"celsius": 250, "log10_per_second": {"r²SCAN+rVV10": -13.8, "CCSD(T) on a cluster": -17.0, "HSE06-D3(BJ)": -16.3, "rev-vdW-DF2": -12.8, "RPBE": null, "ωB97M-V on a cluster": -15.5}, "spread_in_decades": 4.2}, {"celsius": 600, "log10_per_second": {"r²SCAN+rVV10": -3.6, "CCSD(T) on a cluster": null, "HSE06-D3(BJ)": null, "rev-vdW-DF2": null, "RPBE": null, "ωB97M-V on a cluster": null}}]}, {"of": "Backwards from the path's end over the saddle.", "rates": [{"celsius": 25, "log10_per_second": {"r²SCAN+rVV10": -26.1, "CCSD(T) on a cluster": -30.5, "HSE06-D3(BJ)": -28.5, "rev-vdW-DF2": -23.6, "RPBE": -24.6, "ωB97M-V on a cluster": -27.5}, "spread_in_decades": 6.9}, {"celsius": 250, "log10_per_second": {"r²SCAN+rVV10": -9.3, "CCSD(T) on a cluster": -11.8, "HSE06-D3(BJ)": -10.7, "rev-vdW-DF2": -7.9, "RPBE": -8.5, "ωB97M-V on a cluster": -10.1}, "spread_in_decades": 3.9}, {"celsius": 600, "log10_per_second": {"r²SCAN+rVV10": -0.3, "CCSD(T) on a cluster": -1.8, "HSE06-D3(BJ)": -1.2, "rev-vdW-DF2": 0.5, "RPBE": 0.2, "ωB97M-V on a cluster": -0.8}, "spread_in_decades": 2.3}]}]}, "states": {"about": "All of these are r²SCAN+rVV10's, unless a key names another method. An atom's number is its place in the cell, and a bonded neighbour is any atom within about 1.3 times the sum of the covalent radii, which at a saddle can be a mere contact. Energies count from the surface before the step, with any arriving gas far away. An imaginary wavenumber is from DFT's curvature along a direction that the optimiser's model gave, so its size is roughly a lower limit. Stiff vibrations are the harmonic ones above 1300 cm⁻¹, of the atoms around the reacting bonds alone. A slab's gap and edges are those of the whole thin slab at its k-points, surface states and underside included, so they aren't the material's own. Where a molecule has no bound empty level, its LUMO is a state of its box. The dipole is the whole cell's, and is positive where its positive end is on top. Bader's charges are from VASP's smooth valence density, in basins that critic2 found, and in tests lay up to 0.23 e from those of our DFT code (about 6% of Si's, and 10% of H's). ", "in_order": [{"state": "the surface before the step", "is": "a minimum", "lengths_Å": {"Si81–O85": 1.6}, "bonded_neighbours_Å": {"Si81": "F101 1.57, F105 1.58, O78 1.59, O85 1.60", "O85": "Si81 1.60, Si61 1.61"}, "bader_charges_e": {"Si81": 3.28, "O85": -1.62}, "gap_eV": {"r²SCAN+rVV10": 6.99, "HSE06-D3(BJ)": 8.18}, "band_edges_from_the_vacuum_eV": {"r²SCAN+rVV10": {"highest_filled": -9.26, "lowest_empty": -2.27}, "HSE06-D3(BJ)": {"highest_filled": -10.2, "lowest_empty": -2.02}}, "dipole_e_Å": -0.99, "angles_deg": {"Si81–O85–Si61": 148}}, {"state": "the arriving gas", "is": "a molecule of CHF₃", "lengths_Å": {"F109–C107": 1.34}, "stiff_vibrations_per_cm": [1368, 1372, 3106], "bonded_neighbours_Å": {"C107": "H108 1.09, F109 1.34, F111 1.34, F110 1.34", "F109": "C107 1.34"}, "bader_charges_e": {"C107": 1.88, "F109": -0.67}, "homo_lumo_gap_eV": {"r²SCAN+rVV10": 9.81, "HSE06-D3(BJ)": 10.62}}, {"state": "the path's start", "is": "a minimum", "energy_eV": -0.29, "lengths_Å": {"Si81–F109": 3.14, "O85–C107": 3.44, "F109–C107": 1.34, "Si81–O85": 1.6}, "stiff_vibrations_per_cm": [1361, 1370, 3118], "bonded_neighbours_Å": {"Si81": "F101 1.57, F105 1.58, O78 1.60, O85 1.60", "O85": "Si81 1.60, Si61 1.61", "C107": "H108 1.09, F111 1.33, F109 1.34, F110 1.35", "F109": "C107 1.34"}, "bader_charges_e": {"Si81": 3.28, "O85": -1.62, "C107": 1.86, "F109": -0.67, "sum over the atoms from the gas": 0.0}, "gap_eV": {"r²SCAN+rVV10": 7.03, "HSE06-D3(BJ)": 8.2}, "dipole_e_Å": -1.06}, {"state": "the saddle", "is": "a saddle", "energy_eV": 2.37, "lengths_Å": {"Si81–F109": 1.67, "O85–C107": 2.36, "F109–C107": 2.4, "Si81–O85": 1.72}, "angles_deg": {"C107–F109–Si81": 103, "O85–Si81–F109": 87, "F109–C107–O85": 59, "Si81–O85–C107": 103}, "stiff_vibrations_per_cm": [1305, 1532, 3176], "bonded_neighbours_Å": {"Si81": "F101 1.60, F105 1.64, F109 1.67, O78 1.70, O85 1.72", "O85": "Si61 1.62, Si81 1.72", "C107": "H108 1.09, F111 1.25, F110 1.25", "F109": "Si81 1.67"}, "bader_charges_e": {"Si81": 3.29, "O85": -1.54, "C107": 1.66, "F109": -0.83, "sum over the atoms from the gas": -0.05}, "gap_eV": {"r²SCAN+rVV10": 2.54, "HSE06-D3(BJ)": 3.87}, "dipole_e_Å": -0.7}, {"state": "the path's end", "is": "a minimum", "energy_eV": 0.02, "lengths_Å": {"Si81–F109": 1.56, "O85–C107": 1.38, "F109–C107": 3.0, "Si81–O85": 3.29}, "stiff_vibrations_per_cm": [1355, 1402, 3068], "bonded_neighbours_Å": {"Si81": "F101 1.56, F109 1.56, F105 1.58, O78 1.60", "O85": "C107 1.38, Si61 1.64", "C107": "H108 1.10, F111 1.34, F110 1.35, O85 1.38", "F109": "Si81 1.56"}, "bader_charges_e": {"Si81": 3.28, "O85": -1.39, "C107": 1.8, "F109": -0.82, "sum over the atoms from the gas": -0.25}, "gap_eV": {"r²SCAN+rVV10": 6.84, "HSE06-D3(BJ)": 8.06}, "dipole_e_Å": -1.07}]}, "structures": {"about": "Positions in Å of the reacting groups and the atoms that hold them, with the vacuum along +z. The minima and saddles are r²SCAN+rVV10's. The slab is periodic in its plane, so two bonded atoms may be printed a cell apart.", "the path's start": "Si61 7.44 13.98 11.82; O78 3.82 13.32 12.39; Si81 4.98 13.19 13.48; O85 6.45 13.25 12.85; F101 4.80 14.33 14.53; F105 4.80 11.81 14.23; C107 7.66 11.46 15.53; H108 6.94 10.74 15.16; F109 7.08 12.66 15.74; F110 8.65 11.64 14.63; F111 8.21 11.06 16.68", "the saddle": "Si61 7.34 14.01 11.86; O78 4.07 13.50 12.27; Si81 4.89 13.32 13.74; O85 6.44 13.29 13.00; F101 4.29 14.69 14.31; F105 4.28 11.80 13.91; C107 7.77 12.09 14.54; H108 8.14 11.98 13.52; F109 5.69 13.10 15.20; F110 8.20 13.00 15.28; F111 7.17 11.14 15.09", "the path's end": "Si61 7.63 13.95 11.74; O78 3.59 13.19 12.53; Si81 3.87 12.93 14.08; O85 6.92 13.00 12.86; F101 2.62 13.10 15.01; F105 4.33 11.42 14.22; C107 7.61 12.64 14.00; H108 8.58 12.19 13.80; F109 4.96 13.91 14.60; F110 7.79 13.73 14.79; F111 6.86 11.76 14.69"}, "run_times": ["search for the lowest product with the learned potential PET-MAD and D3(BJ), 2 runs (106 to 111 atoms): 309 to 607 s each on 16 vCPUs (AMD EPYC).", "relaxations with the learned potential PET-MAD and D3(BJ) (106 atoms): 180 s on 8 vCPUs (Intel Xeon).", "search for the step's paths with the learned potential PET-MAD and D3(BJ) (111 atoms): 2,095 s on 16 vCPUs (AMD EPYC).", "starts for a second search with the learned potential PET-MAD and D3(BJ) (111 atoms): 433 s on 8 vCPUs (AMD EPYC).", "searches for saddles and their ends with a learned potential, and not DFT (111 atoms): 135 s on one shared H100.", "first guesses at the step's saddles with the learned potential PET-MAD and D3(BJ) (111 atoms): 344 s on 16 vCPUs (Intel Xeon).", "relaxations with a learned potential, and not DFT (111 atoms): 35 s on one shared H100.", "checks of the proposed structures with the learned potential PET-MAD and D3(BJ) (111 atoms): 26 s on 8 vCPUs (AMD EPYC).", "single points of a molecule or a capped cluster in HSE06-D3(BJ), ωB97M-V, r²SCAN+rVV10, in a triple-zeta basis, in PySCF, 5 runs (5 to 15 atoms): 31 to 127 s each on 8 vCPUs (AMD EPYC, Intel Xeon).", "CCSD(T) of a molecule or a capped cluster in a triple-zeta basis, with MP2 in a quadruple-zeta one, in PySCF, 2 runs (5 to 10 atoms): 25 to 97 s each on 8 vCPUs (Intel Xeon).", "CCSD(T) of a molecule or a capped cluster in a triple-zeta basis, with MP2 in a quadruple-zeta one, in PySCF, 3 runs (15 atoms): 1,265 to 1,720 s each on 16 vCPUs (AMD EPYC, Intel Xeon)."]}